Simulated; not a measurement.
{"material": "amorphous Ge₂₀Te₃₀S₂₅Se₂₅", "nominal_atomic_percent": {"Ge": 20.0, "S": 25.0, "Se": 25.0, "Te": 30.0}, "how_its_cells_were_made": "A learned potential (a NEP) cooled 6 melts of about 100 atoms (starting temperature 1200 K) at 0.7 K/ps, under 0.3 GPa, and another, PET-MAD, annealed them. VASP, in r²SCAN+rVV10 without spin, then relaxed each glass's atoms and volume at 0 K. The melts were cooled under a load, which was chosen to bring six trial glasses near their measured densities. So fast a quench leaves more disorder than a real glass has, and the composition may really crystallise or unmix.", "cell": "Number 6 of 6. One cell's values scatter about the glass's.", "atoms_in_the_cell": {"Ge": 20, "S": 25, "Se": 25, "Te": 30}, "structure": {"method": "A learned potential's quench, last relaxed in r²SCAN+rVV10 by our DFT code.", "cubic_cell_side_angstrom": 14.625, "positions_angstrom": {"Ge": [[4.64, 11.39, 5.29], [6.41, 5.18, 2.53], [2.06, 0.39, 13.1], [9.56, 7.08, 8.92], [11.48, 3.45, 4.81], [10.89, 8.64, 0.69], [9.01, 5.6, 3.88], [10.01, 14.45, 0.73], [14.04, 9.93, 14.37], [7.36, 8.76, 0.02], [9.57, 7.78, 12.28], [7.03, 13.28, 1.69], [1.59, 7.98, 13.46], [14.54, 5.11, 4.89], [0.75, 7.8, 7.12], [4.34, 8.33, 7.17], [6.13, 6.57, 8.77], [12.1, 5.99, 2.66], [0.69, 12.45, 12.23], [5.59, 1.17, 13.25]], "S": [[2.38, 9.23, 7.73], [10.21, 5.33, 10.17], [12.74, 4.78, 6.15], [1.33, 1.4, 0.34], [10.72, 7.05, 4.08], [6.28, 11.27, 2.37], [3.68, 1.56, 12.12], [11.87, 3.77, 2.66], [5.75, 8.84, 8.8], [4.6, 6.14, 7.15], [6.96, 6.32, 4.38], [4.96, 6.08, 1.09], [5.84, 5.42, 10.51], [1.6, 9.77, 0.24], [1.61, 6.06, 5.98], [10.65, 9.47, 13.26], [6.42, 3.2, 13.71], [14.24, 6.4, 3.09], [2.4, 12.85, 13.64], [7.36, 10.34, 13.07], [1.19, 10.94, 10.67], [8.6, 12.8, 0.2], [11.22, 6.39, 11.62], [9.38, 3.93, 5.34], [8.05, 6.32, 7.53]], "Se": [[0.47, 0.02, 11.36], [1.93, 5.88, 14.46], [13.94, 8.22, 12.75], [7.07, 0.05, 11.77], [11.59, 6.37, 0.4], [8.04, 14.47, 3.49], [0.87, 2.99, 4.32], [12.71, 9.71, 1.73], [7.88, 6.73, 13.52], [11.73, 1.13, 5.16], [4.84, 9.05, 4.98], [5.47, 2.99, 2.96], [8.6, 4.87, 1.69], [13.36, 12.03, 13.5], [11.63, 13.3, 2.08], [2.0, 13.92, 3.54], [3.2, 8.36, 11.74], [8.89, 9.05, 1.86], [13.89, 9.05, 5.71], [4.4, 3.33, 5.0], [4.24, 12.12, 3.01], [10.95, 0.5, 13.29], [8.83, 1.48, 1.96], [8.67, 8.77, 10.33], [2.99, 12.31, 6.79]], "Te": [[14.56, 6.98, 9.47], [4.48, 1.31, 8.28], [6.85, 12.41, 6.21], [5.09, 11.27, 13.13], [6.27, 2.47, 6.62], [13.56, 3.61, 9.79], [14.05, 2.71, 14.25], [2.55, 6.35, 10.32], [12.43, 1.06, 9.76], [13.01, 0.6, 2.93], [11.58, 8.24, 7.76], [5.14, 8.47, 1.33], [0.38, 1.69, 6.49], [10.42, 2.98, 13.46], [10.16, 12.67, 8.72], [8.13, 3.53, 12.03], [1.44, 2.91, 8.69], [0.06, 12.51, 4.14], [8.58, 0.32, 8.15], [5.52, 12.81, 10.95], [0.66, 4.56, 12.62], [11.85, 12.52, 6.59], [4.93, 0.03, 0.87], [10.53, 2.24, 8.12], [14.1, 11.49, 9.03], [3.6, 14.6, 5.82], [1.01, 9.87, 4.03], [8.4, 10.12, 6.27], [11.85, 10.1, 9.85], [10.32, 11.04, 4.65]]}}, "density": {"method": "The volume that VASP's r²SCAN+rVV10 gave after the learned potential's quench.", "known_error": "It was about 4% under the measured density in 32 chalcogenide glasses and films.", "g_per_cm3": 4.28}, "thermal_conductivity": {"method": "Calculated by the harmonic theory of Allen and Feldman, in r²SCAN+rVV10 without spin, by our plane-wave PAW DFT code. That relaxed the cell's atoms again at its volume, to 0.003 eV/Å, and found its force constants by perturbation theory, at 300 eV and Γ. They were interpolated to 4×4×4 wavevectors. The long-ranged forces of the Born charges are left out in this cell, where the filled and empty levels at that k-point, which may be a defect's, lie within 0.5 eV, and the levels there are smeared by 0.05 eV. A mode's diffusivity sums its couplings to the others by the heat flux, and we gave that sum's delta function a Gaussian's standard deviation of 0.42 meV, which is four spacings of the lower half of the modes. The modes have Bose–Einstein statistics, and the structure is frozen at every temperature. Anharmonicity, the long free paths of sound waves, any electrons' heat and a film's interfaces are left out.", "known_error": "It usually reads low, and it failed its check on changes. For about 35 chalcogenide glasses and films at room temperature, it gave a median of about 0.75 of the measured value, and 0.6 to 1.15 for eight in ten. Most bulk selenides read about 0.7, as did Ge₂Sb₂Te₅, the best-measured film, while one laboratory's films and two Te-rich glasses mostly read high. It followed the changes among bulk Ge–Ga–Se glasses, but among like tellurides it did worse than assuming none. Other temperatures are unchecked, and many such glasses soften or crystallise below 600 K.", "at_300_k_w_per_m_k": 0.116, "along_x_y_and_z_at_300_k_w_per_m_k": [0.136, 0.116, 0.0948], "by_temperature_w_per_m_k": {"100 K": 0.107, "150 K": 0.112, "200 K": 0.114, "250 K": 0.115, "300 K": 0.116, "400 K": 0.117, "500 K": 0.117, "600 K": 0.117}}, "run_times": ["r²SCAN+rVV10 relaxation, perturbation theory and Allen–Feldman sums in our DFT code (100 atoms): 701 s on 16 vCPUs (AMD EPYC)."]}